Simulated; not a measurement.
{"formula": "Ca2MnNi3Ge4", "space_group": "P-4m2", "property": "altermagnetism and spin splitting", "method": {"name": "r²SCAN", "program": "dft", "known_error": "Its classing of a given order agreed with a second analysis for all 137 antiferromagnets in our tests, so it is as sure as the calculated order and structure."}, "notes": ["In the calculated order, spins are opposed in half of the Mn–Mn pairs at 4.06 Å and in all at 5.74 Å. The real crystal's pattern can be another.", "The remaining notes are on the crystal's structure and ground state.", "A non-collinear magnetic order, of which none was calculated, may be lower.", "r²SCAN can give a metal moments that are too large, or that the real one lacks, and can choose the wrong order."], "values": {"is_altermagnet": false, "largest_spin_moment_within_a_sphere_μB": 3.51}, "structure": {"cell": {"a": 4.062, "c": 10.094}, "sites": [["Ca", "2g", 0, 0.5, 0.2562], ["Mn", "1a", 0, 0, 0], ["Ni", "1b", 0.5, 0.5, 0], ["Ni", "2g", 0, 0.5, 0.6222], ["Ge", "1c", 0.5, 0.5, 0.5], ["Ge", "1d", 0, 0, 0.5], ["Ge", "2g", 0, 0.5, 0.8585]], "relaxed_in": "r²SCAN", "starting_structure": "a calculated one from the Alexandria database"}, "ground_state": {"method": "r²SCAN", "program": "dft", "energy_above_hull_meV_per_atom": 42, "magnetic_order": "antiferromagnetic"}, "notes_on_the_results": {"notes": ["It isn't an altermagnet, since a translation takes one spin's atoms to the other's, which makes the two spins' bands the same at every k-point. None of the orders that were searched is one."]}}